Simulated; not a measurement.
{"material": "amorphous Ti₆₃Nb₂₄La₁₃ oxide", "nominal_atomic_percent": {"La": 4.26, "Nb": 7.86, "O": 67.27, "Ti": 20.62}, "how_its_cells_were_made": "The learned potential PET-MAD-S 1.6 cooled 6 melts of about 99 atoms (starting temperature 2800 to 3600 K) at 61 to 79 K/ps, with its pressure corrected to DFT's, to 45% of their starting temperature, and then to 300 K in a few ps. VASP, in r²SCAN+rVV10 without spin, then relaxed each glass's atoms and volume at 0 K. Springs kept the hot anions from pairing. So fast a quench leaves more disorder than a real glass has, and the composition may really crystallise or unmix.", "cell": "Number 2 of 6. One cell's values scatter about the glass's.", "atoms_in_the_cell": {"La": 4, "Nb": 8, "O": 68, "Ti": 21}, "structure": {"method": "A learned potential's quench, last relaxed in r²SCAN+rVV10 by our DFT code.", "cubic_cell_side_angstrom": 10.764, "positions_angstrom": {"La": [[8.18, 0.34, 1.24], [3.01, 9.5, 4.54], [7.71, 10.14, 7.9], [4.44, 1.89, 0.64]], "Nb": [[10.38, 3.85, 7.37], [3.3, 5.43, 3.4], [9.08, 5.18, 4.34], [5.54, 2.03, 7.43], [8.0, 7.71, 10.25], [1.66, 4.21, 1.11], [3.69, 9.93, 8.97], [10.75, 1.56, 10.04]], "O": [[5.09, 2.38, 3.16], [5.67, 10.68, 1.25], [5.23, 5.04, 3.44], [0.97, 2.42, 0.81], [2.71, 10.42, 7.39], [0.99, 10.1, 3.55], [5.38, 7.45, 1.65], [7.71, 4.42, 2.55], [9.23, 0.49, 9.69], [7.82, 4.55, 10.19], [2.95, 4.01, 4.68], [4.98, 0.71, 8.64], [2.87, 3.77, 10.36], [9.65, 8.73, 3.99], [7.36, 4.81, 5.1], [3.01, 5.92, 1.45], [10.66, 5.03, 5.55], [6.12, 0.52, 6.24], [7.88, 6.54, 1.08], [1.25, 4.49, 8.3], [7.44, 1.82, 4.05], [0.61, 6.89, 7.74], [3.19, 7.91, 7.64], [3.82, 8.24, 10.12], [7.35, 9.38, 10.28], [0.54, 0.5, 5.91], [1.25, 9.27, 9.24], [5.55, 3.06, 5.76], [0.31, 10.76, 0.69], [3.22, 0.17, 10.39], [9.94, 9.02, 7.06], [5.22, 10.12, 3.98], [7.38, 9.48, 2.89], [9.76, 2.95, 8.99], [3.08, 3.42, 2.14], [1.42, 8.0, 0.89], [7.43, 1.81, 7.97], [10.65, 4.86, 0.77], [1.15, 1.48, 8.65], [5.62, 6.66, 6.64], [6.24, 6.8, 9.65], [5.41, 9.06, 8.28], [1.2, 3.0, 6.29], [7.93, 7.74, 8.23], [5.51, 4.74, 0.79], [2.91, 0.83, 2.49], [9.25, 5.26, 7.81], [1.32, 4.96, 3.03], [9.84, 3.5, 3.79], [5.93, 3.45, 8.86], [9.29, 8.73, 1.11], [3.18, 1.18, 5.31], [3.25, 7.0, 4.22], [6.78, 1.84, 10.76], [9.86, 7.67, 9.7], [8.81, 6.78, 5.79], [7.01, 8.84, 5.69], [9.83, 0.98, 2.99], [1.26, 2.21, 3.68], [9.38, 2.71, 6.21], [3.58, 9.03, 2.23], [3.59, 2.71, 7.67], [7.13, 6.97, 3.63], [9.09, 2.66, 0.6], [8.74, 0.05, 5.38], [4.24, 5.51, 8.81], [9.63, 6.32, 3.03], [1.22, 8.61, 5.7]], "Ti": [[8.71, 7.99, 2.73], [6.86, 10.44, 4.8], [10.47, 9.66, 5.36], [2.96, 4.16, 8.59], [1.0, 3.8, 4.55], [7.78, 2.7, 9.59], [9.18, 1.73, 4.58], [3.3, 2.13, 3.71], [0.24, 8.9, 10.75], [5.49, 9.33, 2.3], [0.9, 0.7, 2.46], [1.93, 1.31, 6.73], [9.55, 7.11, 7.58], [3.28, 7.75, 0.99], [5.87, 5.03, 9.86], [1.42, 8.43, 7.55], [7.01, 7.0, 5.51], [6.31, 5.92, 2.11], [6.27, 3.4, 4.17], [8.86, 4.41, 1.02], [4.87, 7.31, 8.16]]}}, "density": {"method": "The volume that VASP's r²SCAN+rVV10 gave after the learned potential's quench.", "known_error": "It was 4% from the measured density (root mean square) in 45 oxide glasses and dense films.", "g_per_cm3": 4.52}, "thermal_conductivity": {"method": "Calculated by the harmonic theory of Allen and Feldman, in r²SCAN+rVV10 without spin, by our plane-wave PAW DFT code. That relaxed the cell's atoms again at its volume, to 0.003 eV/Å, and found its force constants by perturbation theory, at 500 eV and Γ. They were interpolated to 4×4×4 wavevectors, with the long-ranged forces of the Born charges. A mode's diffusivity sums its couplings to the others by the heat flux, and we gave that sum's delta function a Gaussian's standard deviation of 1.1 meV, which is four spacings of the lower half of the modes. The modes have Bose–Einstein statistics, and the structure is frozen at every temperature. Anharmonicity, the long free paths of sound waves, any electrons' heat and a film's interfaces are left out.", "known_error": "It usually reads low, and it failed its check on films. For about 55 bulk oxide glasses at room temperature, it gave a median 0.8 of the measured value, and 0.65 to 1.1 for eight in ten. About a quarter of those were measured as diffusivities, which we multiplied by our own heat capacities. For 19 oxide and nitride films the median was 0.8 too, but that range was 0.5 to 1.6, and it predicted the changes between one laboratory's films no better than assuming none. In–Zn and In–Ga–Zn oxides read 0.45 to 0.75, and no oxide of Hf or Zr could be checked. Other temperatures are nearly unchecked, and the cold values can be much lower still, as Si₃N₄'s was at 100 K.", "at_300_k_w_per_m_k": 0.95, "along_x_y_and_z_at_300_k_w_per_m_k": [0.953, 0.975, 0.921], "by_temperature_w_per_m_k": {"100 K": 0.446, "150 K": 0.637, "200 K": 0.777, "250 K": 0.877, "300 K": 0.95, "400 K": 1.04, "500 K": 1.09, "600 K": 1.12}}, "dielectric_response": {"method": "Perturbation theory in r²SCAN+rVV10 by our DFT code, on a shifted 2×2×2 mesh, with the ions' part from the harmonic modes at Γ. One soft mode can dominate that part in a cell.", "known_error": "These weren't themselves checked against measurements. In 356 oxide cells both constants were a median 2% above those of a method in VASP, whose static constant erred by about 25% against measured oxides. That one was 1.6 to 1.8 times too high for five of nine films with much La or Zr, and only 0.4 to 0.6 of the four highest measured constants, those of Nb₂O₅, SrTa₂O₆, LaLuO₃ and a bismuth borate.", "electronic_dielectric_constant": 5.19, "static_dielectric_constant": 40.3, "mean_born_charges_e": {"La": 4.56, "Nb": 6.17, "O": -2.61, "Ti": 5.24}}, "run_times": ["r²SCAN+rVV10 relaxation, perturbation theory with a field and Allen–Feldman sums in our DFT code (101 atoms): 635 s on 16 vCPUs (AMD EPYC)."]}